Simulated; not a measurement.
{"formula": "Fe3Ge4", "space_group": "C2/m", "property": "orbital make-up of the electronic states", "method": {"name": "r²SCAN, with Löwdin's projections of the states", "program": "our DFT code", "known_error": "In our tests on 61 crystals, our DFT code and VASP agreed within 0.05 eV on a centre and 1 point on a share nine times in ten, but another choice of orbitals often changes a share by 10 to 60% of itself, and typically moves a centre by 0.1 eV, or by 0.3 for an early metal's d and 0.7 for a metal's p."}, "notes": ["Our DFT code projects the states on free atoms' orbitals, made orthogonal by Löwdin's method, and our own script averages over energy, so counts and shares are approximate.", "A shell's centre is the mean energy of the middle 80% of its filled states, over all its element's atoms, and its marks are the means around their 10% and 90% points. Its count includes its share of the bonds, so a formally empty shell has one too.", "Energies are from the Fermi level, and states are counted down to −12 eV, or −17 for Ge 4s and Ge 4p. A shell may have gaps between its marks, so its centre is a mean and needn't be a level. Weight in a distant band can pull a mark far out, and the centre too.", "Densities of states are of both spins, and are converged to about 5%, except beside narrow peaks and in dips. Those at the Fermi level are averaged over about 0.1 eV, so beside a steep edge they take in its tail.", "The rest of the states lies in shells that aren't named, such as most elements' outer s, or in no orbital, as between the atoms. Most metals' empty p shells aren't projected on, so their neighbours' counts and shares take in part of that weight.", "The remaining notes are on the crystal's structure and ground state.", "r²SCAN puts the magnetic metals Cr, Fe and Co too low in energy beside many of their compounds, so one that has been made can seem unstable, most of all where that element is among its competing phases.", "r²SCAN can give a metal moments that are too large, or that the real one lacks, and can choose the wrong order."], "structure": {"cell": {"a": 11.506, "b": 3.838, "c": 4.908, "beta": 105.96}, "sites": [["Fe", "2a", 0, 0, 0], ["Fe", "4i", 0.2091, 0, 0.3562], ["Ge", "4i", 0.1786, 0, 0.8362], ["Ge", "4i", 0.4388, 0, 0.675]], "relaxed_in": "r²SCAN", "starting_structure": "a guess, made by putting other elements into a known structure and scaling its cell"}, "values": {"filled_shells": {"Fe 3d": {"electrons_per_atom": 6.8, "centre_eV": -2.68, "lower_mark_eV": -4.7, "upper_mark_eV": -0.9}, "Ge 4s": {"electrons_per_atom": 1.5, "centre_eV": -8.7, "lower_mark_eV": -11.5, "upper_mark_eV": -3.5}, "Ge 4p": {"electrons_per_atom": 2.8, "centre_eV": -3.65, "lower_mark_eV": -8.4, "upper_mark_eV": -0.9}}, "states_at_the_fermi_level_per_eV_per_atom": 0.37, "mean_states_per_eV_per_atom_in_ranges_from_the_fermi_level": {"−1.5 to 0 eV": 0.66, "−0.3 to 0 eV": 0.46, "0 to 0.3 eV": 0.38, "0 to 1.5 eV": 0.6}, "shares_at_the_fermi_level_percent": {"Fe 3d": 67, "Ge 4p": 25, "Ge 4s": 3, "the rest": 5}, "states_at_the_fermi_level_per_eV_per_atom_of_its_element": {"Fe 3d": 0.58, "Ge 4s": 0.02, "Ge 4p": 0.16}}, "ground_state": {"method": "r²SCAN", "program": "our DFT code", "energy_above_hull_meV_per_atom": 89, "magnetic_order": "antiferromagnetic"}, "notes_on_the_results": {"notes": ["Within 1.5 eV of the Fermi level the density of states, per eV and atom and averaged over about 0.1 eV, is highest (1.03) at the lower end of that range. Within 1.5 eV of the Fermi level it is lowest (0.31) at −0.40 eV."]}, "run_times": {"this_property": ["Our DFT code, r²SCAN single point with density of states (14 atoms, 10×10×10 k-mesh, 18×18×18 k-mesh for the density of states, spin-polarised): 4.1 min on 16 vCPUs (AMD EPYC)."]}}